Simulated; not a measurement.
{"material": "perovskite SrTiO₃, as a (111) film at +0.5% biaxial strain", "wanted": "its permittivity, soft modes and gap, as a capacitor's dielectric", "series": ["perovskite SrTiO₃, as a (hkl) film at +0.5% biaxial strain: the film's plane changes", "perovskite SrTiO₃, as a (111) film under biaxial strain: the strain changes"], "method": "Plane-wave PAW DFT in VASP 6.6.1 (a patched build, r10), at 0 K and without spin, in a neutral periodic cell, Sr₄Ti₄O₁₂. It has a cutoff of 600 eV, mostly the GW potentials, a correction for Pulay stress, and 16 k-points, moved a quarter of a step off Γ. The learned potential PET-MAD searched for distortions from 33 shaken starts, and PBEsol relaxed its lowest 3 minima and went on from the lowest. Each functional relaxed the atoms and the lattice itself, and went on downhill wherever a vibration at Γ was unstable, alone or with a strain, whose stiffness was taken from the learned potential. So only distortions with this cell's period were tried. The film is a bulk cell with no surfaces, which can stretch and shear out of its plane. Its strain is counted from the stress-free cell's lattice in the same functional, made cubic at its own volume, and is positive in tension. Force constants are by central differences: along all 57 directions in PBEsol, and along the soft and polar ones (13 in r²SCAN+rVV10 and 9 in the LDA) in the others, with PBEsol's between the rest. Optical permittivities and Born charges are by perturbation theory, which VASP doesn't have for meta-GGAs. So each permittivity that is labelled r²SCAN+rVV10 has that functional's structure and forces, but PBEsol's optical part and Born charges on that structure. For fields of 1 MV/cm, the atoms are relaxed at fixed strain under the field's forces on their zero-field Born charges, with the symmetry that the field leaves. Gaps are on a finer mesh through Γ. A hybrid's is for the r²SCAN+rVV10 structure, as PBEsol's gap there plus the hybrid's change from it on a coarse mesh. The dielectric-dependent hybrid is PBE0 with its share of exact exchange set to 1 over PBEsol's mean optical permittivity there.", "definitions": "Permittivities are relative and at fixed strain, for one domain with classical ions at 0 K, and have no part from moving walls, hopping defects or carriers. a, b and c are the conventional axes of the ideal perovskite structure, as this cell deforms them. Where it shears them, values along a, b and c are along the three perpendicular directions that lie nearest to them. A mean is a third of the trace. A numerical range is for every force constant being 0.1 eV/Å² stiffer or softer, and a permittivity is given as over a value where a direction that carries a dipole is too flat to resolve. The permittivity between two fields is the change in electric displacement over the change in field, each applied to the relaxed cell. An axis's soft mode is the lowest transverse vibration that gives at least a tenth of the ions' permittivity along it, or else the one that gives most. Where several give about a tenth, a slight change in the forces can change which that is. Even with no strain, a film's plane can split equal vibrations, and so their share. A negative frequency is an imaginary one. A polar distortion is one that allows a polarisation which the ions on their ideal sites wouldn't, and may be only a dopant's off-centring. Shifts are from the nearest ideal sites, less the anions' mean shift. Their polarisation has no part from the electrons, and includes that of the atoms that move around a dopant or vacancy, which isn't ferroelectricity. Space groups hold within 0.012 Å, and coordinations are Hoppe's effective ones. A cell's framework is the bonds of the cations on Ti's sites, up to 1.3 times each one's mean length. The cell counts as its phase while it keeps most of the ideal framework's bonds, gains few others, and keeps roughly its shape, so it may be tilted, distorted, or rebuilt around a dopant.", "known_errors": ["Against measurements, where the first method is judged by marks that were set beforehand. In these checks alone, a cell with any polar distortion counts as having a 1/ε of 0, since none of the measured crystals is ferroelectric.", "1/ε of titanates and KTaO₃ at room temperature, in r²SCAN+rVV10, PBEsol and the LDA: 5 values are off by a mean 46%, 61% and 32%, or with signs −43%, −61% and −12% (mark 20%). That misses. Scored again afterwards, with each polar cell's own permittivity: 5 values are off by a mean 36%, 42% and 32%, or with signs −33%, −41% and −12%.", "1/ε of rutile, titanates and BaZrO₃ under 50 K, in r²SCAN+rVV10, PBEsol and the LDA: 6 values are off by a mean 32%, 49% and 31%, or with signs −27%, −49% and −2.7% (mark 20%). That misses.", "1/ε between undoped oxides or their axes, in r²SCAN+rVV10, PBEsol and the LDA: 20 changes are off by 23%, 24% and 26% of their mean size (mark 50%); the sign is right in 20, 20 and 20 of 20 (mark 80%). That passes. Scored again afterwards, with each polar cell's own permittivity: 20 changes are off by 24%, 26% and 26% of their mean size; the sign is right in 20, 19 and 20 of 20.", "Whether a crystal, alloy or strained film is ferroelectric when cold, in r²SCAN+rVV10, PBEsol and the LDA: it's right in 17, 15 and 17 of 19 (mark 80%). That passes.", "Anatase's soft mode under strain, with no measurement on strained rutile, in r²SCAN+rVV10, PBEsol and the LDA: 3 changes are off by 113%, 121% and 62% of their mean size (mark 50%); the sign is right in 3, 3 and 3 of 3 (mark 100%). That misses.", "SrTiO₃'s permittivity between ±1 MV/cm at room temperature, from a fit that is probably extrapolated, and which of two directions in rutile a field lowers more, in r²SCAN+rVV10, PBEsol and the LDA: 1 value is off by 39%, 54% and 17%, or with signs 39%, 54% and 17% (mark 30%); the sign is right in 1, 1 and 1 of 1 (mark 100%). That misses.", "Undoped oxides' soft modes at room temperature, in r²SCAN+rVV10, PBEsol and the LDA: 11 values are off by a mean 17%, 27% and 15%, or with signs −14%, −27% and −9% (mark 15%). That misses.", "Lattice constants from rutile to RuO₂, IrO₂ and SnO₂, in r²SCAN+rVV10, PBEsol and the LDA: 6 changes are off by 10%, 17% and 16% of their mean size (mark 20%); the sign is right in 6, 6 and 6 of 6 (mark 100%). That passes.", "Undoped oxides' lattice constants at room temperature, in r²SCAN+rVV10, PBEsol and the LDA: 12 values are off by a mean 0.2%, 0.3% and 1.2%, or with signs −0.2%, −0.3% and −1.2% (mark 0.5%). That passes.", "Undoped oxides' optical permittivity, which for the first method is PBEsol's on its structure, in r²SCAN+rVV10, PBEsol and the LDA: 7 values are off by a mean 15%, 16% and 15%, or with signs 15%, 16% and 15% (mark 10%). That misses.", "Undoped oxides' gaps, mostly optical ones, in HSE06, the dielectric-dependent hybrid, r²SCAN+rVV10, PBEsol and the LDA: 18 values are off by a mean 8%, 6%, 29%, 42% and 40%, or with signs −2.6%, 3.0%, −29%, −42% and −40% (mark 10%); 11 changes are off by 38%, 20%, 38%, 48% and 43% of their mean size (mark 50%); the sign is right in 10, 11, 10, 9 and 10 of 11 (mark 80%). That passes.", "Undoped SrTiO₃ is slightly ferroelectric here in r²SCAN+rVV10 and PBEsol, but not in the LDA, so a change that undoes this can raise its permittivity. The real crystal isn't polar even when cold, because of its ions' quantum motion, which is left out here.", "A ferroelectric cell's permittivity is that of one frozen domain. So a dopant or strain that makes it more polar can lower it here, and yet raise it at room temperature, by bringing the Curie point nearer. No such permittivity has a check against measurements.", "A finer k-mesh moved a soft mode's force constant by up to 0.1 eV/Å² in rutile, anatase and SrTiO₃, which is about 3% of a permittivity of 100, and 30% of one of 1,000. Equivalent axes can differ by as much. Four cases were repeated whole on finer meshes, which moved their gaps by under 1%.", "In the first 63 repeats in Quantum ESPRESSO, with other potentials, PBEsol's 1/ε differed by a median 3%. Soft crystals differed more: KTaO₃'s permittivity was about 330 here and 2,500 there, and BaO's 109 and 75.", "The learned potential slightly favours polar forms. Of the first 135 cells that were searched again from another seed, two ended lower, by 1 and 4 meV per formula unit. "], "doubts": ["Some of these results are doubtful; see the notes after them."], "static_permittivity_normal_to_the_film": {"r²SCAN+rVV10": 321, "PBEsol": 188, "LDA": 1220}, "static_permittivity_along_a_b_c": {"r²SCAN+rVV10": [428, 428, 299], "PBEsol": [308, 308, 139], "LDA": [900, 900, 1140]}, "mean_static_permittivity": {"r²SCAN+rVV10": 385, "PBEsol": 252, "LDA": 980}, "principal_static_permittivities": {"r²SCAN+rVV10": [185, 345, 630], "PBEsol": [129, 191, 435], "LDA": [630, 1090, 1220]}, "optical_permittivity_along_a_b_c": {"PBEsol on the r²SCAN+rVV10 structure": [6.18, 6.18, 6.16], "PBEsol": [6.09, 6.09, 6.02], "LDA": [6.33, 6.33, 6.36]}, "normal to the film": {"static_permittivity's_numerical_range": {"r²SCAN+rVV10": [273, "no upper bound"], "PBEsol": [170, "no upper bound"], "LDA": [830, 2330]}, "permittivity_between_fields_of_±1_MV_per_cm": {"r²SCAN+rVV10": 320, "PBEsol": 365, "LDA": 285}, "polarisation_gained_in_each_field_uC_per_cm2": {"r²SCAN+rVV10": [33.37, 23.1], "PBEsol": [37.63, 26.82], "LDA": [32.5, 17.75]}, "energy_stored_in_each_field_J_per_cm3": {"r²SCAN+rVV10": [5.22, 5.14], "PBEsol": [4.03, 4.14], "LDA": [6.03, 5.94]}}, "soft_mode_along_a_b_c_per_cm": {"r²SCAN+rVV10": [26, 26, 27], "PBEsol": [25, 25, 106], "LDA": [28, 28, 28]}, "its_share_of_the_ions'_permittivity": {"r²SCAN+rVV10": [0.4, 0.4, 0.24], "PBEsol": [0.43, 0.43, 0.18], "LDA": [0.11, 0.11, 0.16]}, "the_cell's_lowest_and_highest_optical_vibration_per_cm": {"PBEsol": [25, 816]}, "gap_eV": {"r²SCAN+rVV10": 2.4, "PBEsol": 2.08, "LDA": 2.01, "HSE06": 3.51, "dielectric-dependent hybrid": 3.46}, "dielectric-dependent_hybrid's_share_of_exact_exchange": 0.162, "space_group": {"r²SCAN+rVV10": "Cc, with a polar distortion", "PBEsol": "Cc, with a polar distortion", "LDA": "Cc, with a polar distortion"}, "a_b_c_A": {"r²SCAN+rVV10": [3.907, 3.907, 3.904], "PBEsol": [3.902, 3.902, 3.9], "LDA": [3.861, 3.861, 3.86]}, "angles_deg": {"r²SCAN+rVV10": [90.3, 90.3, 90.3], "PBEsol": [90.3, 90.3, 90.3], "LDA": [90.4, 90.4, 90.4]}, "volume_per_formula_unit_A3": {"r²SCAN+rVV10": 59.6, "PBEsol": 59.38, "LDA": 57.53}, "mean_polar_shift_of_Ti_along_a_b_c_A": {"r²SCAN+rVV10": [-0.044, -0.044, 0.049], "PBEsol": [-0.055, -0.055, 0.068], "LDA": [-0.017, -0.017, -0.016]}, "polarisation_of_the_ions'_shifts_by_formal_charges_uC_per_cm2": {"r²SCAN+rVV10": 11.7, "PBEsol": 15.7, "LDA": 4.5}, "mean_angle_at_the_anions_that_join_octahedra_deg": {"r²SCAN+rVV10": 173.3, "PBEsol": 170.6, "LDA": 170.3}, "saddles_that_it_left": {"LDA": ["C2/c, with a vibration of 29i per cm, for a gain of 0.00 meV per formula unit"]}, "as_a_film": {"normal_along_a_b_c": [0.58, 0.58, 0.58], "mean_stress_in_the_plane_GPa": {"r²SCAN+rVV10": 1.6, "PBEsol": 1.5, "LDA": 1.4}, "energy_over_the_stress-free_cell_meV_per_formula_unit": {"r²SCAN+rVV10": 3.0, "PBEsol": 2.6, "LDA": 3.2}}, "what_explains_them_in_r²SCAN+rVV10": {"by_element": {"Sr": {"mean_bond_A": 2.748, "shortest_bond_A": 2.633, "coordination": 11.6, "largest_shift_A": 0.06, "mean_PBEsol_born_charge_along_a_b_c_e": [2.55, 2.55, 2.54]}, "Ti": {"mean_bond_A": 1.95, "shortest_bond_A": 1.907, "coordination": 5.9, "largest_shift_A": 0.08, "mean_PBEsol_born_charge_along_a_b_c_e": [7.04, 7.04, 7.01]}, "O": {"largest_shift_A": 0.13, "mean_PBEsol_born_charge_along_a_b_c_e": [-3.2, -3.2, -3.18]}}, "framework's_bonds": {"ideal": 24, "lost": 0, "new": 0}, "valence_edge": {"over_the_mean_potential_at_the_oxygen_cores_eV": 122.19, "elements'_shares": {"O": 0.98}}, "conduction_edge": {"over_the_mean_potential_at_the_oxygen_cores_eV": 124.59, "elements'_shares": {"Ti": 0.92, "O": 0.05}}}, "changes": {"from": "perovskite SrTiO₃, as a (111) film at 0% biaxial strain", "1000 over the static permittivity normal to the film": {"r²SCAN+rVV10": 0.1, "PBEsol": -0.9, "LDA": -0.7, "methods_agree_on_the_sign": "too close to tell"}, "1000 over the mean static permittivity": {"r²SCAN+rVV10": 1.1, "PBEsol": 0.7, "LDA": -0.1, "methods_agree_on_the_sign": "too close to tell", "note": "In r²SCAN+rVV10 this change is only an estimate, since a direction in the cell that it's compared with is too flat to resolve. With a force constant of 0.02 eV/Å² there, 1000 over that cell's permittivity is 1.5, but it could be from 0 to 2.5."}, "the permittivity between fields of ±1 MV/cm normal to the film": {"r²SCAN+rVV10": 18.0, "PBEsol": 25.0, "LDA": 23.0, "methods_agree_on_the_sign": "yes"}, "the gap, in eV": {"r²SCAN+rVV10": 0.01, "PBEsol": -0.03, "LDA": 0.04, "HSE06": 0.0, "dielectric-dependent hybrid": 0.03, "methods_agree_on_the_sign": "no"}}, "r²SCAN+rVV10_structure": {"cell_A": [[3.897, 3.897, -0.025], [3.917, -3.917, 0.0], [0.02, 0.02, -7.809]], "fractional_positions": {"Sr": "0.9955 0.9999 0.4975; 0.9955 0.0001 0.9975; 0.4955 0.5001 0.4975; 0.4955 0.4999 0.9975", "Ti": "0.9927 0.4994 0.7459; 0.9927 0.5006 0.2459; 0.4927 0.0006 0.7459; 0.4927 0.9994 0.2459", "O": "0.0041 0.4768 0.5023; 0.0041 0.5232 0.0023; 0.2582 0.2542 0.7638; 0.5041 0.0232 0.5023; 0.2495 0.2453 0.2405; 0.5041 0.9768 0.0023; 0.2495 0.7547 0.7405; 0.2582 0.7458 0.2638; 0.7582 0.2458 0.7638; 0.7495 0.7453 0.7405; 0.7495 0.2547 0.2405; 0.7582 0.7542 0.2638"}}, "notes_on_the_results": {"doubts": ["In r²SCAN+rVV10, PBEsol and the LDA a vibration that carries a dipole is so soft that the static permittivity normal to the film is uncertain by more than 20%.", "The functionals differ more than twofold on the static permittivity normal to the film.", "The functionals differ more than twofold on the polarisation of its ions' shifts, so their static permittivities are for different states.", "In r²SCAN+rVV10, PBEsol and the LDA a field of 1 MV/cm seems to switch the cell to another polarisation or form, which may even lie slightly lower, so the permittivity between the fields includes that jump, and may not be reversible.", "In r²SCAN+rVV10, PBEsol and the LDA the cell is polar, so its permittivity may be a frozen ferroelectric's, and far from that at room temperature.", "In r²SCAN+rVV10 and PBEsol a vibration is so flat that the space group, and the directions of any tilts or polarisation, aren't settled."]}, "run_times": ["a search with the learned potential PET-MAD, 2 runs (20 atoms): 114 to 157 s each on 16 vCPUs (AMD EPYC).", "PBEsol relaxation in VASP, 6 runs (20 atoms): 124 to 525 s each on 16 vCPUs (AMD EPYC, Intel Xeon).", "PBEsol forces on displaced atoms in VASP, 4 runs (20 atoms): 782 to 1,289 s each on 16 vCPUs (AMD EPYC, Intel Xeon).", "r²SCAN+rVV10 relaxation in VASP, 3 runs (20 atoms): 293 to 1,237 s each on 16 vCPUs (AMD EPYC).", "PBEsol permittivity and Born charges by perturbation theory in VASP, 3 runs (20 atoms): 595 to 1,308 s each on 16 vCPUs (AMD EPYC).", "r²SCAN+rVV10 forces on displaced atoms in VASP, 6 runs (20 atoms): 593 to 843 s each on 16 vCPUs (AMD EPYC, Intel Xeon).", "r²SCAN+rVV10 relaxation under constant forces in VASP, 5 runs (20 atoms): 504 to 1,412 s each on 16 vCPUs (AMD EPYC, Intel Xeon).", "r²SCAN+rVV10 levels on a fine mesh in VASP (20 atoms): 513 s on 16 vCPUs (AMD EPYC).", "PBEsol relaxation under constant forces in VASP, 2 runs (20 atoms): 529 to 597 s each on 16 vCPUs (AMD EPYC).", "PBEsol levels on a fine mesh in VASP, 3 runs (20 atoms): 172 to 264 s each on 16 vCPUs (AMD EPYC).", "LDA relaxation in VASP, 3 runs (20 atoms): 353 to 856 s each on 16 vCPUs (AMD EPYC).", "LDA forces on displaced atoms in VASP, 5 runs (20 atoms): 135 to 670 s each on 16 vCPUs (AMD EPYC, Intel Xeon).", "LDA permittivity and Born charges by perturbation theory in VASP (20 atoms): 616 s on 16 vCPUs (Intel Xeon).", "LDA relaxation under constant forces in VASP, 2 runs (20 atoms): 355 to 539 s each on 16 vCPUs (AMD EPYC).", "LDA levels on a fine mesh in VASP (20 atoms): 127 s on 16 vCPUs (Intel Xeon).", "HSE06 single point in VASP, 2 runs (20 atoms): 371 to 493 s each on 32 vCPUs (AMD EPYC).", "dielectric-dependent hybrid single point in VASP (20 atoms): 427 s on 32 vCPUs (AMD EPYC)."]}